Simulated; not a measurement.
{"subject": "Diffusion of one B adatom on bare cubic TaN(100), distorted", "series": ["Adatoms on bare cubic TaN(100), distorted, in which the adatom changes", "B adatoms on bare faces of compounds and semiconductors, in which the substrate changes"], "substrate": "The cell has Ta₄₈N₄₈ and one adatom, in 12.41 × 12.41 Å at 90°, and is 20.4 Å high. The slab was cut from the bulk crystal, with 3 atomic layers. The lowest is held at the bulk's places. The best arrangements from annealing with the learned potential PET-MAD-S were at most 0.01 eV lower in DFT. Its lattice constants are r²SCAN+rVV10's. Real cubic TaN has vacancies. This perfect, thin slab distorts, which in r²SCAN+rVV10 lifts one top N in four and lowers the energy by about 0.17 eV for each top Ta. That pattern is this cell's, not a measured one, and another functional or an adsorbate can change it. The clean slab was relaxed in each semilocal method, also from one random shake, which found nothing lower by over 0.02 eV.", "method": {"rev-vdW-DF2": "Plane-wave PAW in the DFT code, with a cutoff of 510 eV (the middle of a smooth one), 3 × 3 k-points centred on Γ, Gaussian smearing of 0.15 eV extrapolated to zero, and a dipole correction. Sites and saddles were run without spin, unless a test of each found a lower magnetic state. Each site and saddle is converged to 0.03 eV/Å on DFT's own forces, and each saddle's DFT curvature along its path is negative or nearly zero, unless a doubt says otherwise. Forces had an SCF tolerance of 1e-6 eV an atom, which is looser than the default. Each energy had the default, and the program's search for lower electronic states. In a magnetic slab that search keeps the order of the slab's moments.", "r²SCAN+rVV10": "Converged in the same way in the same cell, with a cutoff of 510 eV. Its points began at rev-vdW-DF2's, and it had no search of its own for other sites or paths.", "RPBE": "Converged in the same way in the same cell, with a cutoff of 510 eV. Its points began at rev-vdW-DF2's, and it had no search of its own for other sites or paths.", "search": "The learned potential PET-MAD-S v1.6.0 and then PET-OMat-S v1.0.0, corrected to this case's 98 rev-vdW-DF2 points, proposed the structures. From 21 unlike places it found 11 sites and traced 18 paths between sites. Exchange with the surface's atoms isn't covered. Every energy here is DFT's, but which sites a saddle joins, and the stability of each point in other directions, rest on that corrected potential.", "left_out": "The energies have no zero-point or thermal part, and no spin–orbit coupling. The cell is neutral, and the surface has no defects but those named."}, "known_errors": ["Against 87 measured barriers on flat faces, mostly of metals, r²SCAN+rVV10's median error is 26% (0.08 eV), more often too high than too low, which misses our mark of 20%. Between cases that share an adatom or a substrate and differ by over 0.1 eV, it has the right order in 169 of 186 pairs, with a mean error of 47% of the mean difference. The measurements have errors too, and those of different laboratories sometimes differ severalfold. Only 9 of them aren't on metals (Ge(001), Si(001), TiO2(110), graphene), and there the median error is 31% (0.09 eV), or 26% in PBEsol.", "Against 26 measured adsorption energies of metal atoms, nearly all on metals, r²SCAN+rVV10's median error is 26% (0.53 eV; always guessing the measured median gives 15%), and it binds too strongly in 21. That misses our mark of 10%.", "A harder search from other starts, begun on another potential, was made for 19 random cases of this sort (4 slower ones, on the less symmetric faces above all, had not ended, and may do worse). It changed 1 of 18 barriers by over 0.03 eV (+0.12 eV), and 3 more had a value in only one of the searches. Rearranged structures are only met by chance, and it met one over 0.1 eV below the usual search's lowest in 4 of those cases. In one its lowest site was 0.1 eV (3%) lower.", "Thicker or wider slabs of this sort weren't tried with an adatom."], "meanings": "An adsorption energy is from the clean slab and the free atom, and is negative where the atom binds. A barrier for hopping is the highest saddle on the lowest route that was found from the adatom's lowest site to a copy of it, less that site's energy. A structure counts as rearranged, and not as a site, if an atom of the slab has left its place, or if the adatom lies over 2 Å below where it would touch the slab from above (by covalent radii).", "doubts": ["Some of these results are doubtful; see the notes after them."], "energies_eV": {"barrier for hopping, in the easiest direction": {"rev-vdW-DF2": 1.911, "r²SCAN+rVV10": 2.077, "RPBE": 2.007}, "barrier for hopping, in any other direction": {"rev-vdW-DF2": 2.024, "r²SCAN+rVV10": 2.215, "RPBE": 2.197}, "adsorption energy": {"rev-vdW-DF2": -5.614, "r²SCAN+rVV10": -5.929, "RPBE": -5.373}, "adsorption energy in the rearranged structure": {"rev-vdW-DF2": -6.483}}, "agreement_between_methods": ["The barrier for hopping spans 0.166 eV among these 3 methods, or 8% of their mean size.", "The adsorption energy spans 0.556 eV among these 3 methods, or 10% of their mean size.", "They agree on the sign of each energy that more than one of them gives."], "routes_in_rev-vdW-DF2": {"barrier for hopping, in the easiest direction": "On the corrected potential the route has 5 moves, of 0.6, 0.6, 2.3, 0.8 and 2.3 Å, and advances by (0.0, -6.2) Å.", "barrier for hopping, in any other direction": "On the corrected potential the route has 15 moves, of 2.3, 0.7, 1.8, 3.3, 1.8, 0.7, 0.9, 2.3, 2.6, 0.6, 2.4, 0.7, 2.6, 0.7 and 0.6 Å, and advances by (12.4, 6.2) Å."}, "sites_and_saddles_in_rev-vdW-DF2": {"lowest site": {"nearest_neighbours_A": "1 N at 1.38, 1 Ta at 2.17, 1 Ta at 2.38, 1 Ta at 2.39", "height_over_the_clean_slab's_outermost_atom_A": 0.92, "most_displaced_atom_of_the_slab": "N, by 1.23 Å, with its neighbours 1 B at 1.38, 1 Ta at 1.99, 1 Ta at 2.34 Å", "adatom's_Bader_charge_e": 0.22, "adatom's_Hirshfeld_moment_muB": 0.0, "change_in_the_work_function_eV": 0.19, "atoms_around_the_adatom_A": "B 0.00 0.00 0.00; N -1.02 -0.93 -0.11; Ta 1.17 1.19 -1.38; Ta -1.77 0.94 -1.29; Ta 0.87 -1.80 -1.31; N -0.46 2.75 -1.18; N 2.74 -0.41 -1.30; Ta -2.06 -2.01 -1.42; Ta -0.50 -0.41 -3.40; N -0.46 -3.56 -1.15; N -3.60 -0.40 -1.28; N 1.16 0.99 -3.55; N 2.71 2.75 -1.28; N 1.16 -1.81 -3.50"}, "saddle of the hop in the easiest direction": {"energy_over_the_lowest_site_eV": 1.911, "nearest_neighbours_A": "2 Ta at 2.19", "height_over_the_clean_slab's_outermost_atom_A": 1.21, "most_displaced_atom_of_the_slab": "N, by 0.26 Å", "adatom's_Bader_charge_e": -0.44, "adatom's_Hirshfeld_moment_muB": 0.0, "change_in_the_work_function_eV": 0.27, "adatom's_rough_share_of_the_motion_along_the_path": 0.88, "atoms_around_the_adatom_A": "B 0.00 0.00 0.00; Ta -1.51 0.01 -1.58; Ta 1.51 -0.06 -1.58; N -0.06 -1.70 -1.43; N 0.05 1.67 -1.47; N -3.09 1.56 -1.52; N 3.11 1.56 -1.56; N 3.12 -1.56 -1.54; N -3.13 -1.56 -1.57; Ta 1.51 -3.10 -1.72; Ta -1.49 3.15 -1.72; Ta 1.48 3.24 -1.71; Ta -1.53 -3.22 -1.72; Ta 0.12 -1.51 -3.67; Ta -0.14 1.52 -3.71; N 1.56 0.17 -3.88; N -1.58 -0.18 -3.88"}, "saddle of the hop in another direction": {"energy_over_the_lowest_site_eV": 2.024, "nearest_neighbours_A": "2 N at 1.80, 2 Ta at 2.20", "height_over_the_clean_slab's_outermost_atom_A": 0.79, "most_displaced_atom_of_the_slab": "Ta, by 0.18 Å", "adatom's_Bader_charge_e": 0.1, "adatom's_Hirshfeld_moment_muB": 0.0, "change_in_the_work_function_eV": 0.24, "adatom's_rough_share_of_the_motion_along_the_path": 0.82, "atoms_around_the_adatom_A": "B 0.00 0.00 0.00; N -0.01 1.40 -1.13; N 0.01 -1.40 -1.13; Ta 1.82 -0.04 -1.24; Ta -1.82 0.04 -1.24; N 3.15 1.59 -0.95; N -3.15 -1.59 -0.95; Ta -1.63 3.03 -1.29; Ta 1.63 -3.03 -1.29; N -3.21 1.57 -0.84; N 3.21 -1.57 -0.84; Ta 0.15 -1.52 -3.36; Ta -0.15 1.52 -3.36; N 1.59 0.16 -3.41; N -1.59 -0.16 -3.41; Ta -1.65 -3.21 -1.28; Ta 1.65 3.21 -1.27"}, "other site 1": {"energy_over_the_lowest_site_eV": 0.022, "nearest_neighbours_A": "1 N at 1.38, 1 Ta at 2.16, 2 Ta at 2.39", "height_over_the_clean_slab's_outermost_atom_A": 0.94, "most_displaced_atom_of_the_slab": "N, by 1.20 Å, with its neighbours 1 B at 1.38, 1 Ta at 2.00, 1 Ta at 2.36, 1 Ta at 2.37 Å", "adatom's_Bader_charge_e": 0.23, "adatom's_Hirshfeld_moment_muB": 0.0, "change_in_the_work_function_eV": 0.2, "atoms_around_the_adatom_A": "B 0.00 0.00 0.00; N 0.98 -0.96 -0.12; Ta -1.17 1.17 -1.39; Ta -0.88 -1.79 -1.30; Ta 1.78 0.91 -1.32; N 0.44 2.74 -1.24; N -2.71 -0.43 -1.33; Ta 2.04 -2.04 -1.42; Ta 0.39 -0.43 -3.41; N 0.43 -3.57 -1.13; N 3.61 -0.42 -1.26; N -1.10 1.27 -3.58; N -2.72 2.75 -1.27; N 2.05 0.98 -3.52"}, "other site 2": {"energy_over_the_lowest_site_eV": 0.021, "nearest_neighbours_A": "1 N at 1.38, 1 Ta at 2.16, 1 Ta at 2.38, 1 Ta at 2.39", "height_over_the_clean_slab's_outermost_atom_A": 0.94, "most_displaced_atom_of_the_slab": "N, by 1.10 Å, with its neighbours 1 B at 1.38, 1 Ta at 2.00, 2 Ta at 2.36 Å", "adatom's_Bader_charge_e": 0.22, "adatom's_Hirshfeld_moment_muB": 0.0, "change_in_the_work_function_eV": 0.19, "atoms_around_the_adatom_A": "B 0.00 0.00 0.00; N -0.99 0.95 -0.12; Ta 1.17 -1.17 -1.39; Ta 0.88 1.79 -1.30; Ta -1.77 -0.91 -1.32; N -0.44 -2.74 -1.24; N 2.71 0.43 -1.33; Ta -2.05 2.04 -1.42; Ta -0.39 0.43 -3.41; N -0.43 3.57 -1.13; N -3.61 0.42 -1.27; N 1.09 -1.27 -3.58; N 2.71 -2.75 -1.27; N -2.05 -0.98 -3.52"}, "rearranged structure": {"energy_over_the_lowest_site_eV": -0.868, "nearest_neighbours_A": "1 N at 1.45, 2 Ta at 2.25, 2 Ta at 2.38", "height_over_the_clean_slab's_outermost_atom_A": 0.36, "most_displaced_atom_of_the_slab": "N, by 1.58 Å, with its neighbours 1 B at 1.45, 2 Ta at 2.03 Å", "adatom's_Bader_charge_e": -0.08, "adatom's_Hirshfeld_moment_muB": 0.0, "change_in_the_work_function_eV": 0.21, "atoms_around_the_adatom_A": "B 0.00 0.00 0.00; N -1.32 0.00 0.60; Ta 1.37 -1.55 -0.87; Ta 1.37 1.55 -0.87; Ta -1.71 -1.49 -0.71; Ta -1.71 1.50 -0.71; Ta -0.33 0.00 -2.74; N 2.98 0.00 -0.76; N -0.25 -3.11 -0.53; N -0.25 3.11 -0.53; N 1.35 -1.38 -3.00; N 1.35 1.38 -3.00; N -3.47 0.00 -0.84; N -1.74 -1.70 -2.96; N -1.74 1.70 -2.96"}}, "clean_surface": {"work_function_eV": {"rev-vdW-DF2": 3.69, "r²SCAN+rVV10": 3.33, "RPBE": 3.24}, "top_layer's_d_band_centre_from_the_Fermi_level_eV": {"rev-vdW-DF2": {"Ta": 0.46}}, "largest_Hirshfeld_moment_of_an_atom_muB": {"rev-vdW-DF2": 0.0, "r²SCAN+rVV10": 0.34, "RPBE": 0.0}}, "free_atom": {"moment_muB": {"rev-vdW-DF2": 1.0, "r²SCAN+rVV10": 1.0, "RPBE": 1.0}}, "notes_on_the_results": {"doubts": ["rev-vdW-DF2 converged on a lower minimum than the one given, which the search's last paths don't include, so it may have missed a lower site.", "The search met a structure in which the atom has gone beneath the surface, or displaced or reacted with its atoms, and which is 0.87 eV lower in rev-vdW-DF2. So any barriers are those of a metastable adatom, and the barrier to that structure, which wasn't calculated, may be lower.", "In rev-vdW-DF2 a path between sites that is lower than the hop leads down into a rearranged structure, on the corrected potential. It wasn't counted as a hop, so the atom may well sink or react before it hops, and no rates are given.", "The clean slab is magnetic in r²SCAN+rVV10 (up to 0.34 μB on an atom), but not in rev-vdW-DF2 and RPBE. That magnetism may be an error of the functional, which its values then carry."]}, "run_times": ["r²SCAN+rVV10 relaxation of a clean slab (96 atoms): 7,028 s on 16 vCPUs (AMD EPYC).", "rev-vdW-DF2 relaxation of a clean slab, 2 runs (96 atoms): 578 to 790 s each on 16 vCPUs (AMD EPYC).", "search for sites and paths on the learned potential PET-MAD-S v1.6.0 (97 atoms): 687 s on 8 vCPUs (Intel Xeon).", "rev-vdW-DF2 single points that steer the search in the DFT code, 9 runs (97 atoms): 102 to 1,377 s each on 16 vCPUs (AMD EPYC, Intel Xeon).", "search for sites and paths on the learned potential PET-OMat-S v1.0.0, corrected to the DFT points so far (97 atoms): 1,703 s on 8 vCPUs (AMD EPYC).", "search for sites and paths on the learned potential PET-OMat-S v1.0.0, corrected to the DFT points so far, 4 runs (97 atoms): 245 to 827 s each on 16 vCPUs (AMD EPYC, Intel Xeon).", "rev-vdW-DF2 points that settle a minimum, and its search for lower states, in the DFT code, 6 runs (97 atoms): 1,000 to 2,145 s each on 16 vCPUs (AMD EPYC, Intel Xeon).", "rev-vdW-DF2 points that settle a saddle, and its search for lower states, in the DFT code, 6 runs (97 atoms): 1,022 to 4,595 s each on 16 vCPUs (AMD EPYC, Intel Xeon).", "rev-vdW-DF2 single point of a clean slab, with the search for lower states, in the DFT code (96 atoms): 542 s on 16 vCPUs (AMD EPYC).", "rev-vdW-DF2 states of a free atom in the DFT code (1 atoms): 154 s on 8 vCPUs (AMD EPYC 9755).", "rev-vdW-DF2 single points for the adatom's vibrations in the DFT code, 3 runs (97 atoms): 427 to 876 s each on 16 vCPUs (AMD EPYC, Intel Xeon).", "r²SCAN+rVV10 single point of a clean slab, with the search for lower states, in the DFT code (96 atoms): 1,114 s on 32 vCPUs (AMD EPYC).", "r²SCAN+rVV10 states of a free atom in the DFT code (1 atoms): 610 s on 8 vCPUs (Intel Xeon).", "r²SCAN+rVV10 points that settle a minimum, and its search for lower states, in the DFT code, 3 runs (97 atoms): 1,982 to 4,874 s each on 32 vCPUs (AMD EPYC, Intel Xeon).", "r²SCAN+rVV10 points that settle a saddle, and its search for lower states, in the DFT code, 3 runs (97 atoms): 1,798 to 4,559 s each on 32 vCPUs (AMD EPYC, Intel Xeon).", "RPBE relaxation of a clean slab, 2 runs (96 atoms): 728 to 980 s each on 16 vCPUs (AMD EPYC).", "RPBE single point of a clean slab, with the search for lower states, in the DFT code (96 atoms): 894 s on 16 vCPUs (AMD EPYC).", "RPBE states of a free atom in the DFT code (1 atoms): 128 s on 8 vCPUs (AMD EPYC 9755).", "RPBE points that settle a minimum, and its search for lower states, in the DFT code, 3 runs (97 atoms): 1,608 to 1,719 s each on 16 vCPUs (AMD EPYC).", "RPBE points that settle a saddle, and its search for lower states, in the DFT code, 3 runs (97 atoms): 2,115 to 3,585 s each on 16 vCPUs (AMD EPYC, Intel Xeon)."]}